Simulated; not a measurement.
{"formula": "C10H14GeN6O4", "space_group": "C2/c", "property": "Bader charges", "method": {"name": "r²SCAN+rVV10, with Bader's analysis of the density", "program": "our DFT code", "known_error": "In our tests on over 100 crystals, our DFT code's and VASP's mean charges of an element differed by 0.01 e in the median, and by about 0.3 e at most, in perchlorates, where our DFT code's match a calculation with all the electrons."}, "notes": ["Sites are numbered by element in the order of the structure's list, and are given only where an element's atoms differ by 0.05 e or more.", "A Bader charge is not an oxidation state: in a salt it's usually smaller, and in an alloy it also counts how the atoms share the space.", "Our own script averages the atoms' charges, and gives any maximum of the density on a bond between two like atoms of a non-metal or metalloid to those atoms.", "The remaining notes are on the crystal's structure and ground state.", "r²SCAN makes azides too stable beside N₂. So an azide can seem stable though the real one would release energy by giving off N₂.", "In a crystal of molecules, the gap in r²SCAN+rVV10 was typically 35 to 45% narrower than by G₀W₀ in our tests."], "structure": {"cell": {"a": 9.277, "b": 12.392, "c": 12.044, "beta": 92.37}, "sites": [["Ge", "4e", 0, 0.2248, 0.25], ["C", "8f", 0.0916, 0.3398, 0.6048], ["C", "8f", 0.1599, 0.0485, 0.1631], ["C", "8f", 0.1616, 0.0435, 0.5841], ["C", "8f", 0.2203, 0.3524, 0.6815], ["C", "8f", 0.2297, 0.4382, 0.7559], ["O", "8f", 0.0515, 0.1127, 0.1496], ["O", "8f", 0.1838, 0.2227, 0.3258], ["N", "8f", 0.0592, 0.3344, 0.147], ["N", "8f", 0.1839, 0.3311, 0.1216], ["N", "8f", 0.1991, 0.1668, 0.9043], ["H", "8f", 0.0141, 0.2857, 0.6425], ["H", "8f", 0.0378, 0.4168, 0.5891], ["H", "8f", 0.0616, 0.0896, 0.5898], ["H", "8f", 0.1208, 0.3027, 0.5269], ["H", "8f", 0.1433, 0.4969, 0.7527], ["H", "8f", 0.1614, 0.0122, 0.4992], ["H", "8f", 0.254, 0.0959, 0.6002]], "relaxed_in": "r²SCAN+rVV10", "starting_structure": "a measured one from the Crystallography Open Database"}, "values": {"mean_charges_e": {"Ge": 2.48, "C": 0.27, "O": -1.23, "N": -0.22, "H": 0.07}, "charges_of_unlike_sites_e": {"C1": -0.04, "C2": 0.74, "C3": -0.04, "C4": 0.72, "C5": 0.0, "N1": -0.45, "N2": -0.2, "N3": -0.01}, "mean_basin_volumes_Å3": {"Ge": 6.4, "C": 9.7, "O": 14.2, "N": 14.9, "H": 6.4}}, "ground_state": {"method": "r²SCAN+rVV10", "program": "our DFT code", "energy_above_hull_meV_per_atom": 299, "magnetic_order": "none"}, "notes_on_the_results": {"notes": ["The basins leave out 2% of the cell, where the density is under 0.001 electrons per bohr³."]}, "run_times": {"this_property": ["Our DFT code, r²SCAN+rVV10 single point with Bader charges (70 atoms, 63 k-points): 35 s on 16 vCPUs (AMD EPYC)."]}}